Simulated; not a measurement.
{"formula": "FeNi2", "space_group": "C2/m", "property": "Bader charges", "method": {"name": "r²SCAN, with Bader's analysis of the density", "program": "our DFT code", "known_error": "In our tests on over 100 crystals, our DFT code's and VASP's mean charges of an element differed by 0.01 e in the median, and by about 0.3 e at most, in perchlorates, where our DFT code's match a calculation with all the electrons."}, "notes": ["A Bader charge is not an oxidation state: in a salt it's usually smaller, and in an alloy it also counts how the atoms share the space.", "Our own script averages the atoms' charges, and gives any maximum of the density on a bond between two like atoms of a non-metal or metalloid to those atoms.", "Electrons between the atoms, as in an electride, count as an atom's unless the density has a maximum there.", "The remaining notes are on the crystal's structure and ground state.", "r²SCAN puts the magnetic metals Cr, Fe and Co too low in energy beside many of their compounds, so one that has been made can seem unstable, most of all where that element is among its competing phases.", "r²SCAN can give a metal moments that are too large, or that the real one lacks, and can choose the wrong order."], "structure": {"cell": {"a": 8.005, "b": 3.504, "c": 5.002, "beta": 109.93}, "sites": [["Fe", "4i", 0.1669, 0, 0.0943], ["Ni", "4i", 0.1666, 0, 0.5876], ["Ni", "4i", 0.4984, 0, 0.2494]], "relaxed_in": "r²SCAN", "starting_structure": "a calculated one from the Alexandria database"}, "values": {"mean_charges_e": {"Fe": 0.38, "Ni": -0.19}, "mean_basin_volumes_Å3": {"Fe": 10.5, "Ni": 11.3}}, "ground_state": {"method": "r²SCAN", "program": "our DFT code", "energy_above_hull_meV_per_atom": 62, "magnetic_order": "ferromagnetic"}, "notes_on_the_results": {"notes": ["The remaining notes are on the crystal's structure and ground state.", "Another structure of this formula, one from Alexandria in space group I4_1/amd, lies 46 meV per atom below the crystal."]}, "run_times": {"this_property": ["Our DFT code, r²SCAN single point with Bader charges (6 atoms, 1,470 k-points, spin-polarised): 70 s on 16 vCPUs (AMD EPYC)."]}}